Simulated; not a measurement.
{"film": "amorphous InGaZnO₄", "defect": "two H in an oxygen vacancy", "method": "Plane-wave PAW DFT in VASP 6.6.1, with the potentials In_d, Ga_d_GW, Zn, O and H, at 450 eV, in a periodic amorphous cell of about 72 metal atoms, made self-consistent at the one k-point (¼, ¼, ¼). Each run begins with a rough one in PBEsol, which in a charged cell gives a BRMIX warning, as it starts from neutral atoms. Every run is a single point at a structure that r²SCAN relaxed in our DFT code, in a cell that a learned potential had quenched. A defect's structure is a minimum from a search about one site. It needn't be the lowest there, nor its charge the stable one. The cell has one defect for about 100 O, and a uniform background cancels any charge. Its O are matched to the perfect film's by the least movement, which also names any vacant site, and a distance from the defect is from the nearest of that site and its H. r²SCAN and LAK are meta-GGAs, and HSE06 is a screened hybrid. A quadrupole coupling, as NMR sees it, is C_Q = eQV_zz/h, where V_zz is the largest principal value in size of the electric field gradient at the nucleus, with the atoms at rest and no spin. η is that tensor's asymmetry, from 0 to 1, and near 1 the sign of C_Q means little. Q is 2.85783 for ²H, −25.58 for ¹⁷O, 772 for ¹¹⁵In, 107 for ⁷¹Ga and 122 for ⁶⁷Zn, in mb (Pyykkö, Mol. Phys. 116, 1328, 2018), the last good to 8%. The cores are frozen, so their polarisation is left out. The atoms described are any H, any hydroxyl's O, the nearest metal to any H on metal and, where electrons are trapped, the nearby metal or pair of metals whose spheres gain most s electrons in r²SCAN. Beside an H, those must also match the metals that hold the electrons in our DFT code. If that leaves no O or no metal, the most changed one is added, which is that within 4 Å whose 1s level the defect moves most, up or down. In, Ga and Zn count as bonded to O within 2.65, 2.35 and 2.5 Å, and to H within 2.45, 2.2 and 2.25, and H to O within 1.3.", "film's_making": "The film is modelled by 8 cubic, periodic and stoichiometric cells of 168 atoms, with no surface and no hydrogen of their own. A learned potential cooled each from a melt, at 10 K/ps from 1,900 to 700 K, at no pressure. r²SCAN relaxed the cells to zero pressure, though a cube keeps a shear stress of about 1 GPa, and aged them: it put a vacancy (neutral, and +2) or a proton at each O, or a hydride beside each metal atom, relaxed, undid that and relaxed again, and kept any form that was over 0.04 eV lower with no O–O or metal–metal bond. A wider search can still find lower ones. A sputtered or ALD film isn't made so, and its structure may differ.", "known_errors": "Against PySCF's r²SCAN with all electrons in 11 small molecules, the gradients at In, Ga and Zn were on average 10 to 12% too small with the usual potentials, and 2 to 4% with semicore ones, which free the next s and p shells. With either they were about 4% too small at O, and 3% too large at H. In four cells of amorphous InGaZnO₄, semicore potentials raised In's by 10%, Ga's by 9% and Zn's by 4%. No value here is corrected for that. In five defects' cells with the usual potentials, a cutoff of 600 eV or four k-points moved an element's in r²SCAN by under 1% on average. No larger cell was tried, and no second code has repeated a film.", "lab_check": "Against seven measured couplings of Zn, Ga and O in crystalline oxides and hydroxides, r²SCAN's median miss was 20%, which misses our bar of 15%, LAK's 20% and HSE06's 18%. r²SCAN's were 20 to 26% too small at three Ga, 43% at the one Zn, and up to 17% too large at three O. With semicore potentials, which we tried afterwards, its median miss was 18%. We found none at In or H, or in a film.", "series": "Quadrupole couplings: pairs of H in oxygen vacancies in amorphous InGaZnO₄", "cell": {"name": "cell 7, site 117", "atoms_with_no_defect": "In24 Ga24 Zn24 O96", "side_Å": 12.85, "film's_density_g/cm³": 5.84}, "charge": "0", "hydrogen_is": "two H on metals", "metals_about_the_vacant_site_in_the_perfect_film": "InGaZn", "atoms_within_4_Å_of_the_defect_or_described_below,_by_their_numbers_in_this_cell,_xyz_in_Å": "the vacant site: 0.13 -0.25 -0.25; H 167: 0.00 0.00 0.00; H 168: -0.72 -2.30 0.01; Ga 42: -0.06 -0.21 1.58; Zn 69: -0.42 -2.62 -1.56; Ga 44: -0.43 -3.54 1.33; Zn 68: 1.91 -0.28 -1.46; In 2: -1.00 1.57 -1.15; O 133: 0.21 0.59 -2.48; O 134: -1.69 -4.65 0.20; O 79: 0.33 -1.89 2.32; O 109: -2.15 -3.00 2.19; O 88: 1.16 0.93 2.30; O 117: 1.23 -4.17 0.62; O 103: -1.70 0.38 2.23; O 154: 1.48 -2.21 -1.86; O 89: -1.68 -1.73 -2.75; O 82: 3.03 0.51 -0.09; O 96: -2.93 0.73 -0.64; O 87: -1.15 2.87 0.46; In 8: -3.53 -3.83 0.65; Ga 46: 2.12 -3.65 -0.87; O 160: -0.50 -4.34 -2.58; O 126: -4.13 -1.84 0.05; Ga 37: 2.77 1.34 1.52; In 6: -3.48 -1.06 -1.76; Zn 64: -0.61 -0.55 -3.92; O 107: -0.26 -4.97 2.68; O 131: 1.13 3.48 -1.09; In 12: -2.50 -1.31 3.31; O 155: 2.62 -0.09 -3.29", "about_this_form": ["The film doesn't go back once this defect is undone, so its changes include a lasting rearrangement."], "nuclei": [{"nucleus": "²H of atom 167", "is": "an H on metal", "neighbours_(and_how_many_O_each_metal_has)": "Ga at 1.60 Å (3 O), In at 2.19 Å (4 O); nearest O at 2.56 and 2.74 Å", "C_Q_MHz": {"r²SCAN": 0.071, "LAK": 0.074, "HSE06": 0.072}, "η": {"r²SCAN": 0.21, "LAK": 0.21, "HSE06": 0.23}}, {"nucleus": "²H of atom 168", "is": "an H on metal", "neighbours_(and_how_many_O_each_metal_has)": "Zn at 1.63 Å (3 O), Ga at 1.84 Å (5 O); nearest O at 2.55 and 2.57 Å", "C_Q_MHz": {"r²SCAN": 0.06, "LAK": 0.061, "HSE06": 0.062}, "η": {"r²SCAN": 0.42, "LAK": 0.42, "HSE06": 0.42}}, {"nucleus": "¹⁷O of atom 134", "is": "the most changed O within 4 Å", "neighbours_(and_how_many_O_each_metal_has)": "Ga at 2.02 Å (5 O), In at 2.06 Å (5 O), In at 2.12 Å (5 O), Zn at 2.40 Å (5 O)", "from_the_defect_Å": 2.55, "in_the_perfect_film": "Ga at 2.04 Å (5 O), Zn at 2.09 Å (4 O), In at 2.19 Å (5 O), In at 2.25 Å (6 O)", "moved_from_there_Å": 0.9, "in_the_perfect_film_in_r²SCAN": {"C_Q_MHz": -2.44, "η": 0.43}, "C_Q_MHz": {"r²SCAN": 4.07, "LAK": 3.84, "HSE06": 4.25}, "η": {"r²SCAN": 0.13, "LAK": 0.16, "HSE06": 0.12}}, {"nucleus": "⁷¹Ga of atom 42", "is": "the nearest metal to an H on metal", "neighbours": "O at 1.82, 1.86 and 1.87 Å; H at 1.60 Å; nearest metal Ga at 3.14 Å", "from_the_defect_Å": 1.6, "in_the_perfect_film": "O at 1.81, 1.82, 1.86 and 1.88 Å; nearest metal Ga at 3.15 Å", "moved_from_there_Å": 0.1, "in_the_perfect_film_in_r²SCAN": {"C_Q_MHz": 8.9, "η": 0.73}, "C_Q_MHz": {"r²SCAN": -7.8, "LAK": -7.7, "HSE06": -7.6}, "η": {"r²SCAN": 0.62, "LAK": 0.62, "HSE06": 0.62}}, {"nucleus": "⁶⁷Zn of atom 69", "is": "the nearest metal to an H on metal", "neighbours": "O at 1.95, 1.97 and 2.00 Å; H at 1.63 Å; nearest metal Ga at 2.83 Å", "from_the_defect_Å": 1.63, "in_the_perfect_film": "O at 1.93, 1.93, 2.03 and 2.09 Å; nearest metal Ga at 2.88 Å", "moved_from_there_Å": 0.1, "in_the_perfect_film_in_r²SCAN": {"C_Q_MHz": 17.4, "η": 0.75}, "C_Q_MHz": {"r²SCAN": 17.4, "LAK": 17.7, "HSE06": 17.8}, "η": {"r²SCAN": 0.44, "LAK": 0.46, "HSE06": 0.47}}], "other_atoms_within_4_Å": {"columns": "the atom (and its neighbours), its distance from the defect in Å, C_Q in MHz in the perfect film in r²SCAN, the same here in r²SCAN, LAK and HSE06, and η here in r²SCAN", "rows": ["Ga 44 (5 O and 1 H, was 5 O) 1.84 -15.5 -11.0 -11.1 -11.5 0.54", "Zn 68 (4 O) 2.16 28.4 -19.2 -19.5 -20.2 0.99", "In 2 (4 O and 1 H, was 5 O) 2.19 -288 -362 -360 -386 0.39", "O 133 (InZn3, was InZn2) 2.38 5.78 -3.48 -3.22 -3.72 0.66", "O 79 (Ga3) 2.57 6.16 5.55 5.19 5.78 0.42", "O 109 (In2GaZn) 2.70 -3.20 -3.33 -3.14 -3.51 0.35", "O 88 (Ga2Zn) 2.74 4.67 4.75 4.40 4.95 0.40", "O 117 (InGa2) 2.77 4.97 4.76 4.40 5.01 0.36", "O 103 (In2Ga) 2.83 4.72 4.74 4.41 4.98 0.37", "O 154 (GaZn3) 2.87 2.15 -2.50 -2.35 -2.63 0.55", "O 89 (In2Zn2) 2.97 1.84 -1.61 -1.57 -1.70 0.84", "O 82 (GaZn2) 3.01 4.27 4.62 4.22 4.83 0.78", "O 96 (In3Zn) 3.09 -2.98 -3.53 -3.36 -3.70 0.69", "O 87 (In2Ga) 3.13 6.48 6.54 6.04 6.86 0.49", "In 8 (5 O) 3.26 -156 -297 -295 -314 0.40", "Ga 46 (4 O) 3.27 -4.8 -5.6 -5.6 -5.8 0.62", "O 160 (In2GaZn) 3.31 -2.62 3.24 3.06 3.31 0.65", "O 126 (In2Zn, was In3) 3.43 5.36 5.56 5.16 5.82 0.25", "Ga 37 (4 O) 3.43 -15.7 -13.3 -13.3 -13.9 0.94", "In 6 (5 O) 3.50 171 215 210 224 0.63", "Zn 64 (4 O) 3.76 20.6 -15.4 -15.6 -15.8 0.35", "O 107 (In2GaZn) 3.80 -3.54 -3.28 -3.09 -3.47 0.62", "O 131 (InGaZn, was In2GaZn) 3.82 -1.95 -2.50 -2.37 -2.57 0.28", "In 12 (5 O) 3.88 -171 -164 -163 -174 0.22", "O 155 (InZn3) 3.94 1.25 1.62 1.52 1.70 0.73"]}, "run_times": ["r²SCAN ground state, with core levels and field gradients, in VASP, 2 runs (168 to 169 atoms): 535 to 541 s each on 16 vCPUs (AMD EPYC, Intel Xeon).", "LAK ground state, with core levels and field gradients, in VASP (169 atoms): 872 s on 16 vCPUs (AMD EPYC).", "HSE06 ground state, with core levels and field gradients, in VASP (169 atoms): 3,929 s on 16 vCPUs (Intel Xeon)."]}